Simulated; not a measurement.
{"formula": "HfSi", "space_group": "Pnma", "property": "Bader charges", "method": {"name": "r²SCAN, with Bader's analysis of the density", "program": "our DFT code", "known_error": "In our tests on over 100 crystals, our DFT code's and VASP's mean charges of an element differed by 0.01 e in the median, and by about 0.3 e at most, in perchlorates, where our DFT code's match a calculation with all the electrons."}, "notes": ["A Bader charge is not an oxidation state: in a salt it's usually smaller, and in an alloy it also counts how the atoms share the space.", "Our own script averages the atoms' charges, and gives any maximum of the density on a bond between two like atoms of a non-metal or metalloid to those atoms.", "Electrons between the atoms, as in an electride, count as an atom's unless the density has a maximum there.", "The values leave out spin–orbit coupling."], "caution": "The crystal's structure or ground state is in some doubt; see the notes after the results.", "structure": {"cell": {"a": 6.872, "b": 3.766, "c": 5.229}, "sites": [["Hf", "4c", 0.1751, 0.25, 0.1256], ["Si", "4c", 0.0433, 0.25, 0.6392]], "relaxed_in": "r²SCAN", "starting_structure": "a measured one from the Crystallography Open Database"}, "values": {"mean_charges_e": {"Hf": 1.37, "Si": -1.37}, "mean_basin_volumes_Å3": {"Hf": 14.5, "Si": 19.3}}, "ground_state": {"method": "r²SCAN", "program": "our DFT code", "energy_above_hull_meV_per_atom": 0, "magnetic_order": "none"}, "notes_on_the_results": {"notes": ["The remaining notes are on the crystal's structure and ground state.", "Learned potentials relaxed some other structures of this formula and put them higher, and DFT didn't calculate them, so one may still be lower."]}, "run_times": {"this_property": ["Our DFT code, r²SCAN single point with Bader charges (8 atoms, 630 k-points): 19 s on 4 vCPUs (AMD EPYC)."]}}